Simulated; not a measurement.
{"formula": "BeSe", "space_group": "F-43m", "property": "shifts of the vibrations at Γ with pressure", "method": {"name": "harmonic modes at Γ, from force constants by perturbation theory in r²SCAN, in cells with 2% less and more volume, with the shape and atoms relaxed", "program": "The DFT code, with our own scripts for the modes and their slopes", "known_error": "In our tests on 14 insulators without moments, half of 62 measured slopes, all under 10 cm⁻¹ per GPa, were met within 0.4, and nine in ten within 1.1."}, "notes": ["A Grüneisen parameter is −d ln ν/d ln V, and a slope is that times the frequency over the bulk modulus, both at zero pressure and 0 K.", "Polar modes are taken at their transverse frequencies.", "In our tests, two codes' Grüneisen parameters differed by up to 0.15 for lines above 170 cm⁻¹, and mostly by up to 0.4 for those from 90 to 150, and none under 90 was compared.", "The remaining notes are on the crystal's structure and ground state.", "The gap in r²SCAN is typically 20 to 30% too narrow, by our tests."], "values": {"highest_mode_slope_cm-1_per_GPa": 9.0, "highest_mode_gruneisen_parameter": 1.45, "least_gruneisen_parameter_of_modes_from_50_cm-1": 1.45, "modes": [{"frequency_cm-1": 496, "symmetry": "T2", "allowed_in": "Raman and infrared", "gruneisen_parameter": 1.45, "slope_cm-1_per_GPa": 9.0, "kinetic_energy_and_motion": "Be 90%"}], "bulk_modulus_GPa": 80}, "measured": ["The measured highest Raman-active phonon that isn't an LO mode is 501 cm⁻¹, by Raman spectroscopy, on a film (Pages et al., Applied Physics Letters, 2000).", "A measured frequency includes anharmonicity, which a harmonic one leaves out, and a mode that the measurement doesn't see can lie higher.", "Measured: bulk modulus 92.2 GPa.", "Measured: bulk modulus 92 GPa (zincblende)."], "structure": {"cell": {"a": 5.163}, "sites": [["Be", "4a", 0, 0, 0], ["Se", "4c", 0.25, 0.25, 0.25]], "relaxed_in": "r²SCAN", "starting_structure": "a calculated one from the Materials Project"}, "ground_state": {"method": "r²SCAN", "program": "dft", "energy_above_hull_meV_per_atom": 0, "magnetic_order": "none"}, "notes_on_the_results": {"notes": ["A separate calculation of its harmonic spectrum, by frozen waves, found no imaginary mode at its own wavevectors."]}, "run_times": {"this_property": ["r²SCAN relaxation in a fixed cell, 3 runs (2 atoms, 10×10×10 k-mesh, 1 step): 2 to 3 s each on 4 vCPUs (AMD EPYC), summing to 8 s.", "r²SCAN DFPT Γ-point phonons with their ground state, 3 runs (2 atoms, 7×7×7 k-mesh): 4 s each on 4 vCPUs (AMD EPYC), summing to 12 s.", "Together these used 80 vCPU-seconds."]}}